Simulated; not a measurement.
{"formula": "Rb2PbCl4", "space_group": "Pbam", "property": "refractive index and optical absorption", "method": {"name": "r²SCAN+rVV10 by independent particles, moved to HSE06's gap, without excitons, local fields, phonons or spin–orbit coupling", "program": "dft", "known_error": "In our tests on 54 crystals with direct gaps over 1.2 eV, it missed the refractive index measured below the gap by 3% on average, while Abbe numbers were about a quarter too high, and absorption near the edge was often only half the measured."}, "notes": ["If p, d or f levels of Pb form a band edge, spin–orbit coupling mixes them, which can brighten a weak or forbidden transition, though not one that parity forbids, and can shrink the spread between polarisations.", "The onsets share the error of HSE06's gap. In our tests on ten halides of Tl or Pb, HSE06 without spin–orbit coupling missed the measured gap by 0.3 eV on average, either way.", "If this is a halide perovskite, its gap with the coupling is far too narrow: in our tests by 0.5 eV with germanium, and in static cubic cells by 1.1 to 2.1 with tin and 1.5 with lead.", "Coordinates of k are in the reciprocal axes of the conventional cell.", "The remaining notes are on the crystal's structure and ground state.", "Without spin–orbit coupling, the gap in r²SCAN+rVV10 of a halide of Tl or Pb is typically about 10% too narrow.", "With spin–orbit coupling a gap in r²SCAN+rVV10 is usually too narrow, so it needn't be nearer the real one than the gap without."], "caution": "Some of these results are doubtful; see the notes after them.", "structure": {"cell": {"a": 8.088, "b": 12.731, "c": 4.514}, "sites": [["Rb", "4g", 0.0803, 0.3191, 0], ["Pb", "2b", 0, 0, 0.5], ["Cl", "4g", 0.2207, 0.0525, 0], ["Cl", "4h", 0.1393, 0.7951, 0.5]], "relaxed_in": "r²SCAN+rVV10", "starting_structure": "a calculated one from the Alexandria database"}, "values": {"refractive_index_at_long_wavelengths": 1.75, "electronic_permittivity": 3.05, "refractive_index_at_589_nm": 1.79, "refractive_index_at_589_nm_by_polarisation": {"along a": 1.77, "along b": 1.79, "along c": 1.8}, "birefringence_at_long_wavelengths": 0.032, "birefringence_at_589_nm": 0.037, "abbe_number": 28, "onset_of_direct_absorption_at_1_per_μm_eV": 4.68, "onset_above_band_gap_eV": 0.49, "onset_of_direct_absorption_at_10_per_μm_eV": 5.55, "direct_absorption_at_589_nm_per_μm": 0, "efficiency_of_an_ideal_solar_cell_0.5_μm_thick_by_direct_absorption_percent": 0.0}, "ground_state": {"method": "r²SCAN+rVV10", "program": "dft", "energy_above_hull_meV_per_atom": 18, "magnetic_order": "none"}, "notes_on_the_results": {"notes": ["Every transition is moved up by 0.64 eV, which makes the least direct gap 4.68 eV, as in HSE06. The band gap in HSE06 is 4.19 eV, and without phonons nothing is absorbed between the two.", "The transition across r²SCAN+rVV10's least direct gap, at the zone-boundary point k = (0.5, 0.5, 0), is weak: its Kane energy 2|p|²/m is 0.77 eV, as a mean over polarisations (1.3 along a, 1.0 along b and 0.00 along c). Several states lie at each end, and the Kane energy is summed over those at one end. The first transition at that point whose mean Kane energy is 1 eV or more lies 0.88 eV higher.", "Some polarisation reaches 1 per μm at 4.68 eV, and at 5.48 eV all of them do, a spread of 0.80 eV. By axis, it is first reached at 4.68 eV along a, 4.68 eV along b and 5.48 eV along c.", "Up to 12 eV, the mean ε₂, smoothed by 0.1 eV, has peaks of 0.42 at 4.8 eV, 4.6 at 6.0 eV, 4.8 at 7.1 eV and 3.5 at 11.0 eV.", "Spin–orbit coupling, which is left out, narrows the least direct gap by 0.58 eV, and may move the onsets by as much."]}, "run_times": {"this_property": ["HSE06 single point with band energies (14 atoms, 18 k-points, bands at 7 k-points): 23 s on 16 vCPUs (Intel Xeon).", "r²SCAN+rVV10 single point with independent-particle optics (14 atoms, 36 k-points, 18-point k-mesh for the optics, 140 bands, k·p interpolation between the k-points): 60 s on 4 vCPUs (Intel Xeon).", "r²SCAN+rVV10 single point with independent-particle optics (14 atoms, 36 k-points, 1 k-point for the optics, 38 empty bands): 32 s on 4 vCPUs (Intel Xeon).", "Together these used 12 vCPU-minutes."]}}